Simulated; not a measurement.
{"formula": "Zr2Co2Zn3", "space_group": "C2/m", "property": "plasma frequency and Fermi velocity", "method": {"name": "r²SCAN", "program": "The DFT code and BoltzTraP2 26.3.1", "known_error": "In our tests on 28 metals, its plasma frequencies missed the measured ones by 13% in the median and were mostly too high, most of all in the magnets Fe and FeSn, at 1.7 and 2.6 times the measured."}, "notes": ["BoltzTraP2 interpolated the bands from 735 irreducible k-points. The sums over the Fermi surface are at 300 K, without spin–orbit coupling. The plasma frequency is Drude's, unscreened. All electrons are taken to have one mean free path λ, which isn't calculated. Correlations that make electrons heavier are left out.", "These are the figures of the magnetic order that is given, and can change much with that order.", "The remaining notes are on the crystal's structure and ground state.", "r²SCAN puts the magnetic metals Cr, Fe and Co too low in energy beside many of their compounds, so one that has been made can seem unstable, most of all where that element is among its competing phases.", "r²SCAN can give a metal moments that are too large, or that the real one lacks, and can choose the wrong order."], "structure": {"cell": {"a": 9.116, "b": 4.08, "c": 5.99, "beta": 104.28}, "sites": [["Zr", "4i", 0.377, 0, 0.6471], ["Co", "4i", 0.0932, 0, 0.6577], ["Zn", "2a", 0, 0, 0], ["Zn", "4i", 0.2939, 0, 0.123]], "relaxed_in": "r²SCAN", "starting_structure": "a calculated one from the Alexandria database"}, "values": {"plasma_frequency_eV": 3.42, "rms_fermi_velocity_1e5_m_per_s": 3.63, "resistivity_times_mean_free_path_1e-16_ohm_m2": 15.8, "lowest_plasma_frequency_eV": 2.44, "highest_plasma_frequency_eV": 4.04, "resistivity_times_mean_free_path_along_best_axis_1e-16_ohm_m2": 11.5, "resistivity_times_mean_free_path_along_worst_axis_1e-16_ohm_m2": 27.8}, "ground_state": {"method": "r²SCAN", "program": "dft", "energy_above_hull_meV_per_atom": 85, "magnetic_order": "antiferromagnetic"}, "notes_on_the_results": {"notes": ["The plasma frequency is 4.04 eV along b, 3.56 along [10−1] and 2.44 at 25° from [101], with a root mean square of 3.42. On their own k-mesh, these sums have 0.52 states per eV and atom at the Fermi level.", "The resistivity times λ is 11.5 × 10⁻¹⁶ Ω m² along b, 15.0 at 4° from [10−1] and 27.8 at 20° from [101], with a harmonic mean of 15.8."]}, "run_times": {"this_property": ["r²SCAN single point with band energies, 6 runs (14 atoms, 486 k-points, spin-polarised): from 27 s (bands at 102 k-points) to 91 s (bands at 320 k-points) on 16 vCPUs (AMD EPYC), summing to 6.5 min.", "BoltzTraP2, band interpolation and Boltzmann transport, 3 runs (14 atoms): from 5 s (16 bands, 102 irreducible k-points) to 6 s (18 bands, 735 irreducible k-points) on 4 vCPUs (AMD EPYC), summing to 17 s.", "Together these used 1.7 vCPU-hours."]}}